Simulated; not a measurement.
{"formula": "Ba2HoNbO6", "space_group": "Fm-3m", "property": "Bader charges", "method": {"name": "r²SCAN, with Bader's analysis of the density", "program": "our DFT code", "known_error": "In our tests on ten compounds of lanthanides with 4f in the core, our DFT code's charge on the lanthanide was 0.03 to 0.08 e higher than VASP's, and no other element's differed by more."}, "notes": ["A Bader charge is not an oxidation state: in a salt it's usually smaller, and in an alloy it also counts how the atoms share the space.", "Our own script averages the atoms' charges, and gives any maximum of the density on a bond between two like atoms of a non-metal or metalloid to those atoms.", "The remaining notes are on the crystal's structure and ground state.", "Ho is calculated as trivalent, with its 4f electrons held in the core, so their moment and levels are left out. Its PAW file is pslibrary's, regenerated with an added f projector that was set by agreement with VASP.", "The gap in r²SCAN is usually too narrow, but the 4f levels that are left out, above all Pr's and Tb's, can really lie inside a wide gap, and make the real one narrower still."], "structure": {"cell": {"a": 8.438}, "sites": [["Ba", "8c", 0.25, 0.25, 0.25], ["Ho", "4a", 0, 0, 0], ["Nb", "4b", 0.5, 0.5, 0.5], ["O", "24e", 0.2634, 0, 0]], "relaxed_in": "r²SCAN", "starting_structure": "a calculated one from the Materials Project"}, "values": {"mean_charges_e": {"Ba": 1.59, "Ho": 2.16, "Nb": 2.87, "O": -1.37}, "mean_basin_volumes_Å3": {"Ba": 22.9, "Ho": 12.4, "Nb": 8.7, "O": 13.9}}, "ground_state": {"method": "r²SCAN", "program": "our DFT code", "energy_above_hull_meV_per_atom": 0, "magnetic_order_without_4f_moments": "none"}, "run_times": {"this_property": ["Our DFT code, r²SCAN single point with Bader charges (10 atoms, 7×7×7 k-mesh): 10 s on 4 vCPUs (Intel Xeon)."]}}